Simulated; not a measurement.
{"property": "formation energy and charge levels of a defect in a 2D semiconductor or insulator", "host": "monolayer PtSe₂ (1T)", "formula": "PtSe2", "defect": "Co on a site of Pt beside an adatom of H", "symbol": "Co_Pt–H_ad", "series": ["Atoms on a site of Pt, beside an adatom of H, in monolayer PtSe₂, with what is put in changing", "Monolayers with Co on the site of a cation beside H as an adatom, with the host changing"], "method": "Plane-wave PAW DFT in our DFT code, on a free-standing monolayer that repeats only in its plane, with no symmetry and no vibrations. r²SCAN+rVV10 made 122 rough relaxations in a cell of 36 sites at one k-point, from different sites, remade bonds, random moves and net spins, and from the lowest neutral shapes among 120 relaxations in a learned potential. The search had no starts from the learned potential PET-MAD. In 3,051 other cases its starts gave a neutral form over 0.1 eV (4% of a typical gap) below the other first starts' in 1.0%, and such a form of another defect in 2.4%. That test covered only neutral states. r²SCAN+rVV10 relaxed the lowest few at each charge in the main cell of 75 sites at Γ, and HSE06, which has no dispersion here, relaxed the lowest few of those, and each charge's shape at the next. r²SCAN+rVV10 also tried HSE06's lowest. rev-vdW-DF2 relaxed only r²SCAN+rVV10's lowest, or failing that HSE06's. Each of these three functionals has its own lattice, which is held. Forces were brought under 0.025 eV/Å. The charges from −2 to +2 were tried. The screened hybrid is a single point on HSE06's structure. It is r²SCAN with a share of exact exchange that follows the sheet's calculated screening, from 6% at short range to 100% at long range. Spin–orbit coupling is only in the values that name it, which are single points with any moment along the normal. Each listed charge's lowest state in the main cell was tested by our DFT code's search for lower electronic states. A charged cell is corrected to a lone defect by our own form of the dielectric-slab correction (after Komsa and others, Phys. Rev. X 4, 031044), with r²SCAN+rVV10's static polarisabilities and the far atoms' potentials.", "lab_check_and_known_error": "This kind missed its lab check for levels, sites and ionisation energies, and passed it for the type of doping. The levels were measured by tunnelling in Mo and W dichalcogenides on substrates, while these sheets are free, and are themselves uncertain by 0.1 to 0.35 eV. With spin–orbit shifts added, HSE06's one-electron levels missed 21 measured depths by 0.30 eV on average (14% of the gap, against a mark of 10%), mostly by being shallower, and ordered 87% of clearly different pairs rightly. Its charge transition levels missed 12 by 0.29 eV (15%), the screened hybrid's by 0.27 (14%), and both ordered only 55% rightly. HSE06 had the measured type of doping in 24 of 26 cases, and the site, shape or spin in 10 of 14, some of them measured on thicker crystals, and two hosts' ionisation energies missed by 3% on average. Before doubtful measurements were set aside those were 25 of 29, 10 of 15 and, for three hosts, 6%. No formation energy was checked against a measurement. In r²SCAN+rVV10, and mostly in Mo and W dichalcogenides, a cell about twice as large moved formation energies and levels by 0.02 eV on average (under 1% of the mean energy or gap), though a shallow carrier's can move by 0.2. In that functional VASP repeated 49 formation energies to 0.02 eV on average (0.7% of their mean size), and 99 levels to under 0.01 eV (0.3% of the gap). In 59 cases from across this kind, a search with three times the starts found an HSE06 state that was over 0.1 eV lower (4% of a typical gap) at 10 of 195 charges, by up to 0.85 eV, though at none in a Mo or W dichalcogenide.", "definitions": "A defect counts as named while its guests stay near their sites and no other atom leaves its own by most of a bond. Other defects of the same atoms, such as swaps, weren't searched in full. Charge transition levels are thermodynamic, between the lowest shapes and spins found at each charge, and include the weakly screened energy of charging a sheet in vacuum. Of the band gaps, only the screened hybrid's and G₀W₀'s have that energy too, so a level just beyond another method's edge (a negative depth) can be inside a free sheet's gap. The screened hybrid's depths can be a few tenths of an eV too large, as its gap is mostly wider than G₀W₀'s and lacks spin–orbit coupling. A substrate or a dielectric would narrow the gap, and make donors and acceptors shallower. A carrier spreads over the cell if its mean weight on the outer half of the atoms is over 60% of that on all. A charge that is only such a carrier isn't counted, and a method that doesn't hold a charge has no value for its levels. A defect that is positive at mid-gap acts as a donor, and one that is negative as an acceptor, while a neutral one may still be a deep trap. There two charges are given where a level lies within 0.1 eV, and a neutral defect's spread carrier counts as given up. The screening length is 2π times the in-plane polarisability. One-electron levels are Kohn–Sham eigenvalues above that method's valence band, aligned by the far atoms with no charge correction. They're among the ten bands on either side of the last filled one, less those that spread over the cell. Without spin or spin–orbit coupling each holds two electrons. HSE06's solid reservoirs have r²SCAN+rVV10's cells, which are scaled to its own minimum unless they hold layers, chains or molecules. In a limit that is rich in one of the host's elements, the monolayer sets the other's, and no further compound is considered. A method in which the monolayer is unstable against its elements has no such limits. Heights count from the bent sheet, and nearest atoms are in Å from the defect's middle, with z along the normal. Moments are Hirshfeld's. A small v is a vacancy.", "notes": ["HSE06 suits metals poorly, so its formation energies that rest on metallic Pt are less sure, though the levels don't rest on that. In HSE06, r²SCAN+rVV10 and rev-vdW-DF2 that metal has a cohesion of about 4.9, 6.1 and 5.9 eV an atom.", "The functionals differ over magnetic metals, and HSE06 suits them least, so formation energies from metallic Co are less sure, though the levels don't rest on that. In HSE06, r²SCAN+rVV10 and rev-vdW-DF2 that metal has 2.0, 1.7 and 1.6 μB, and a cohesion of 3.2, 4.9 and 5.2 eV an atom.", "Co_Pt–H_ad(+1) is counted, in r²SCAN+rVV10 and the runs that start from it, with a net spin of 3 μB.", "Co_Pt–H_ad(+1) has opposed moments in HSE06, which favours them, so it may be a broken-symmetry stand-in for the true spin state. Its largest moment is 2.0 μB there, and 1.9 in r²SCAN+rVV10.", "Co_Pt–H_ad(0) is counted, in r²SCAN+rVV10 and the runs that start from it, with a net spin of 0 μB and another shape. There: One Co lies 0.07 Å sideways from a site of Pt, with 6 Se at 2.35, 2.39 (×3) and 2.45 (×2) Å. One H lies 1.36 Å beyond the sheet's outer plane of atoms, in line with a site of Se along the normal, with 1 Se at 1.49 Å. The Co and the H are 3.49 Å apart.", "Co_Pt–H_ad(-1) is counted, in r²SCAN+rVV10 and the runs that start from it, with a net spin of 1 μB and another shape. There: One Co lies 0.11 Å along the normal and 0.12 Å sideways from a site of Pt, with 1 H at 1.82 Å and 5 Se at 2.38 (×2), 2.40 (×2) and 2.48 Å. From it, that site's other neighbours are 1 Se at 3.15 Å. One H lies 1.32 Å along the normal and 0.97 Å sideways from a site of Pt, with 1 Se at 1.55 Å and 1 Co at 1.82 Å. The Co and the H are 1.82 Å apart.", "At the charge +2, HSE06 didn't hold a further hole at the defect.", "At the charge -2, HSE06 didn't hold a further electron at the defect."], "host_values": {"lattice_constants_Å": {"HSE06": [3.692], "r²SCAN+rVV10": [3.684], "rev-vdW-DF2": [3.719]}, "bonds_in_HSE06_Å": {"Pt–Se": [2.5]}, "band_gap_eV": {"HSE06": 1.98, "screened hybrid": 2.47, "r²SCAN+rVV10": 1.57, "rev-vdW-DF2": 1.3, "r²SCAN+rVV10 with spin–orbit coupling": 1.4, "G₀W₀ from r²SCAN, on HSE06's structure": 2.35}, "valence_band_from_the_vacuum_eV": {"HSE06": -6.13, "screened hybrid": -6.44, "r²SCAN+rVV10": -5.95, "rev-vdW-DF2": -5.86, "r²SCAN+rVV10 with spin–orbit coupling": -5.75}, "static_screening_length_in_r²SCAN+rVV10_Å": 45.9, "formation_energy_eV_per_formula_unit": {"HSE06": -1.55, "r²SCAN+rVV10": -1.06, "rev-vdW-DF2": -0.88}}, "formation_energy_when_neutral_eV": {"caution": "Some of these results are doubtful; see the notes after them.", "from hcp Co, H₂ gas and fcc Pt": {"HSE06": 0.92, "r²SCAN+rVV10": 0.95, "rev-vdW-DF2": 0.91}, "on the two limits": "They are lower bounds, since a guest's own compounds with the host's elements may form first, which can raise them by several eV.", "Pt-rich, with Co from hcp Co and H from H₂ gas": {"HSE06": 0.92, "r²SCAN+rVV10": 0.95, "rev-vdW-DF2": 0.91}, "Se-rich, with Co from hcp Co and H from H₂ gas": {"HSE06": -0.63, "r²SCAN+rVV10": -0.11, "rev-vdW-DF2": 0.03}, "notes_on_the_results": {"caution": ["At the charge 0, r²SCAN+rVV10 has another shape or spin than HSE06, and rev-vdW-DF2 starts from that."]}}, "energy_to_part_it_into_its_two_neutral_defects_eV": {"HSE06": 1.07, "r²SCAN+rVV10": 0.92, "rev-vdW-DF2": 0.9}, "charge_with_the_Fermi_level_at_mid_gap": {"HSE06": "0", "screened hybrid": "0", "r²SCAN+rVV10": "0", "rev-vdW-DF2": "0"}, "charges_stable_within_the_gap": {"HSE06": [0, -1], "screened hybrid": [1, 0, -1]}, "charge_transition_levels": [{"transition": "(+1/0)", "from_the_vacuum_eV": {"HSE06": -6.19, "screened hybrid": -6.12, "r²SCAN+rVV10": -6.12, "rev-vdW-DF2": -6.17, "r²SCAN+rVV10 with spin–orbit coupling": -6.1}, "above_the_valence_band_eV": {"HSE06": -0.05, "screened hybrid": 0.32, "r²SCAN+rVV10": -0.17, "rev-vdW-DF2": -0.31, "r²SCAN+rVV10 with spin–orbit coupling": -0.35}, "below_the_conduction_band_eV": {"HSE06": 2.03, "screened hybrid": 2.15, "r²SCAN+rVV10": 1.74, "rev-vdW-DF2": 1.62, "r²SCAN+rVV10 with spin–orbit coupling": 1.74}, "notes_on_the_results": {"caution": ["At the charge +1, r²SCAN+rVV10 has another shape or spin than HSE06, and rev-vdW-DF2 starts from that. At the charge 0, r²SCAN+rVV10 has another shape or spin than HSE06, and rev-vdW-DF2 starts from that."]}}, {"transition": "(0/-1)", "from_the_vacuum_eV": {"HSE06": -4.8, "screened hybrid": -4.6, "r²SCAN+rVV10": -4.51, "rev-vdW-DF2": -4.5, "r²SCAN+rVV10 with spin–orbit coupling": -4.51}, "above_the_valence_band_eV": {"HSE06": 1.33, "screened hybrid": 1.84, "r²SCAN+rVV10": 1.44, "rev-vdW-DF2": 1.36, "r²SCAN+rVV10 with spin–orbit coupling": 1.24}, "below_the_conduction_band_eV": {"HSE06": 0.65, "screened hybrid": 0.63, "r²SCAN+rVV10": 0.14, "rev-vdW-DF2": -0.05, "r²SCAN+rVV10 with spin–orbit coupling": 0.16}, "notes_on_the_results": {"caution": ["At the charge 0, r²SCAN+rVV10 has another shape or spin than HSE06, and rev-vdW-DF2 starts from that. At the charge -1, r²SCAN+rVV10 has another shape or spin than HSE06, and rev-vdW-DF2 starts from that."]}}], "agreement_of_the_methods": "HSE06, r²SCAN+rVV10 and rev-vdW-DF2 agree on the sign of the formation energy from the elements, and span 0.04 eV, or 4% of the largest. HSE06, screened hybrid, r²SCAN+rVV10 and rev-vdW-DF2 agree on its charge at mid-gap. From the vacuum, the 4 functionals' (+1/0) levels span 0.07 eV, or 4% of HSE06's gap. From the vacuum, the 4 functionals' (0/-1) levels span 0.30 eV, or 15% of HSE06's gap.", "states": [{"charge": 1, "method": "HSE06", "net_spin_μB": 1, "structure": "One Co lies 0.22 Å along the normal and 0.07 Å sideways from a site of Pt, with 5 Se at 2.41 (×2) and 2.43 (×3) Å. From it, that site's other neighbours are 1 Se at 3.05 Å. One H lies 1.26 Å beyond the sheet's outer plane of atoms, leaning from its nearest atom, with 1 Se at 1.48 Å. The Co and the H are 4.52 Å apart.", "largest_moments_μB": ["Co 2.05", "Se -0.33", "Se -0.24", "Se -0.24", "Se -0.07", "Se -0.07"], "Bader_charges_e": ["Co +0.75", "H -0.04"], "one_electron_levels_in_the_gap_eV": {"HSE06": ["0.57: up, empty, 83% on Se, 9% on Co, 8% on Pt", "1.26: up, empty, 74% on Se, 16% on Co, 10% on Pt", "1.84: down, empty, 42% on Se, 30% on Co, 28% on Pt"], "r²SCAN+rVV10 with spin–orbit coupling": ["0.44: empty", "0.52: empty", "0.70: empty", "0.79: empty"]}, "charge_correction_eV": 0.77, "nearest_atoms": ["Co 1.52 0.87 -0.20", "H -1.52 -0.87 2.65", "Se -0.60 -0.35 1.61", "Se 1.50 2.89 1.17", "Se 3.25 -0.15 1.17", "Se 1.37 -1.30 -1.23", "Se -0.44 1.83 -1.23", "Se 3.38 1.95 -1.35", "Se -2.28 -3.48 1.39", "Se -4.15 -0.23 1.39", "Pt -0.44 -2.37 0.14", "Pt -2.28 0.80 0.14", "Pt 5.18 0.86 -0.05", "Pt 3.34 4.06 -0.05", "Pt -0.39 4.02 0.00", "Pt 3.28 -2.34 0.00"], "next_states_found": [{"higher_by_eV": {"HSE06": 0.13}, "net_spin_μB": 3, "structure": "One Co lies 0.29 Å along the normal and 0.37 Å sideways from a site of Pt, with 5 Se at 2.42 (×3), 2.44 and 2.47 Å. From it, that site's other neighbours are 1 Se at 3.34 Å. One H lies 1.23 Å beyond the sheet's outer plane of atoms, leaning from its nearest atom, with 1 Se at 1.48 Å. The sheet bends by 0.2 Å across the cell. The Co and the H are 4.82 Å apart."}, {"higher_by_eV": {"HSE06": 0.23}, "net_spin_μB": 3, "structure": "One Co lies 0.29 Å along the normal and 0.37 Å sideways from a site of Pt, with 5 Se at 2.43 (×4) and 2.47 Å. From it, that site's other neighbours are 1 Se at 3.61 Å. One H lies 1.62 Å along the normal and 1.11 Å sideways from a site of Pt, with 1 Se at 1.48 Å. The sheet bends by 0.2 Å across the cell. The Co and the H are 2.48 Å apart."}]}, {"charge": 0, "method": "HSE06", "net_spin_μB": 2, "structure": "One Co lies 0.24 Å along the normal and 0.19 Å sideways from a site of Pt, with 5 Se at 2.43 (×2), 2.45 (×2) and 2.49 Å. From it, that site's other neighbours are 1 Se at 3.13 Å. One H lies 1.22 Å beyond the sheet's outer plane of atoms, leaning from its nearest atom, with 1 Se at 1.48 Å. The Co and the H are 4.60 Å apart.", "largest_moments_μB": ["Co 2.18", "Se -0.11", "Se -0.11", "Se 0.10", "Se -0.08", "Se -0.08"], "Bader_charges_e": ["Co +0.79", "H -0.06"], "one_electron_levels_in_the_gap_eV": {"HSE06": ["0.04: up, filled, 88% on Se, 7% on Pt, 5% on Co", "1.38: up, empty, 72% on Se, 16% on Co, 11% on Pt"], "r²SCAN+rVV10 with spin–orbit coupling": ["1.31 (×2): empty"]}, "nearest_atoms": ["Co 1.57 0.91 -0.22", "H -1.57 -0.91 2.60", "Se -0.63 -0.36 1.60", "Se 1.46 2.89 1.21", "Se 3.23 -0.18 1.21", "Se 1.35 -1.30 -1.22", "Se -0.45 1.82 -1.22", "Se 3.42 1.98 -1.51", "Se -2.32 -3.49 1.38", "Se -4.19 -0.26 1.38", "Pt -0.47 -2.39 0.14", "Pt -2.30 0.79 0.14", "Pt 5.11 0.83 -0.08", "Pt 3.27 4.01 -0.08", "Pt -0.43 3.99 0.02", "Pt 3.24 -2.37 0.02"], "next_states_found": [{"higher_by_eV": {"HSE06": 0.1}, "net_spin_μB": 2, "structure": "One Co lies 0.22 Å along the normal and 0.22 Å sideways from a site of Pt, with 5 Se at 2.44 (×3), 2.46 and 2.50 Å. From it, that site's other neighbours are 1 Se at 3.40 Å. One H lies 1.60 Å along the normal and 1.09 Å sideways from a site of Pt, with 1 Se at 1.48 Å. The sheet bends by 0.2 Å across the cell. The Co and the H are 2.28 Å apart."}, {"higher_by_eV": {"HSE06": 0.16}, "net_spin_μB": 0, "structure": "One Co lies 0.07 Å sideways from a site of Pt, with 6 Se at 2.36, 2.39 (×3) and 2.45 (×2) Å. One H lies 1.34 Å beyond the sheet's outer plane of atoms, in line with a site of Se along the normal, with 1 Se at 1.48 Å. The Co and the H are 3.50 Å apart."}]}, {"charge": -1, "method": "HSE06", "net_spin_μB": 3, "structure": "One Co lies 0.29 Å along the normal and 0.19 Å sideways from a site of Pt, with 5 Se at 2.47, 2.53 (×2) and 2.60 (×2) Å. From it, that site's other neighbours are 1 Se at 3.07 Å. One H lies 1.19 Å beyond the sheet's outer plane of atoms, leaning from its nearest atom, with 1 Se at 1.48 Å. The Co and the H are 4.53 Å apart.", "largest_moments_μB": ["Co 2.56", "Se 0.06", "Se 0.05", "Se 0.05", "Se 0.05", "Se 0.05"], "Bader_charges_e": ["Co +0.87", "H -0.08"], "one_electron_levels_in_the_gap_eV": {"HSE06": ["0.08: up, filled, 88% on Se, 8% on Pt", "0.17: up, filled, 83% on Se, 13% on Pt", "0.22: up, filled, 81% on Se, 12% on Pt, 7% on Co", "0.68: up, filled, 80% on Se, 11% on Co, 10% on Pt", "0.30: down, filled, 77% on Se, 14% on Pt, 9% on Co"], "r²SCAN+rVV10 with spin–orbit coupling": ["0.13: filled", "0.21: filled", "0.27: filled", "0.38 (×2): filled", "0.64: filled"]}, "charge_correction_eV": 0.73, "nearest_atoms": ["Co 1.53 0.88 -0.29", "H -1.53 -0.88 2.55", "Se -0.63 -0.36 1.50", "Se 3.40 1.96 -1.49", "Se 1.41 2.96 1.27", "Se 3.27 -0.26 1.27", "Se -0.58 1.86 -1.30", "Se 1.32 -1.43 -1.30", "Se -2.37 -3.51 1.37", "Se -4.22 -0.30 1.37", "Pt -0.52 -2.43 0.10", "Pt -2.36 0.77 0.10", "Pt 5.08 0.80 -0.07", "Pt 3.24 4.00 -0.07", "Pt -0.48 3.97 0.00", "Pt 3.20 -2.40 0.01"], "next_states_found": [{"higher_by_eV": {"HSE06": 0.06}, "net_spin_μB": 3, "structure": "One Co lies 0.36 Å along the normal and 0.17 Å sideways from a site of Pt, with 5 Se at 2.47, 2.51 (×2) and 2.64 (×2) Å. From it, that site's other neighbours are 1 Se at 3.34 Å. One H lies 1.47 Å along the normal and 1.01 Å sideways from a site of Pt, with 1 Se at 1.49 Å. The Co and the H are 2.21 Å apart."}, {"higher_by_eV": {"HSE06": 0.28}, "net_spin_μB": 1, "structure": "One Co lies 0.10 Å along the normal and 0.13 Å sideways from a site of Pt, with 5 Se at 2.41 (×4) and 2.57 Å. From it, that site's other neighbours are 1 Se at 2.98 Å. One H lies 1.19 Å beyond the sheet's outer plane of atoms, leaning from its nearest atom, with 1 Se at 1.49 Å. The Co and the H are 4.46 Å apart."}]}], "lowest_neutral_shapes_of_the_search": [{"method": "r²SCAN+rVV10, roughly, in the small cell", "above_the_lowest_eV": 0.0, "net_spin_μB": 0, "structure": "One Co lies 0.06 Å sideways from a site of Pt, with 6 Se at 2.35, 2.39 (×3) and 2.45 (×2) Å. One H lies 1.35 Å beyond the sheet's outer plane of atoms, in line with a site of Se along the normal, with 1 Se at 1.49 Å. The Co and the H are 3.50 Å apart."}, {"method": "r²SCAN+rVV10, roughly, in the small cell", "above_the_lowest_eV": 0.13, "net_spin_μB": 0, "structure": "One Co lies 0.06 Å sideways from a site of Pt, with 1 H at 1.78 Å and 6 Se at 2.32, 2.40 (×4) and 2.94 Å. One H lies 1.48 Å along the normal and 0.87 Å sideways from a site of Pt, with 1 Se at 1.54 Å and 1 Co at 1.78 Å. The Co and the H are 1.78 Å apart."}, {"method": "r²SCAN+rVV10, roughly, in the small cell", "above_the_lowest_eV": 0.25, "net_spin_μB": 2, "structure": "One Co lies 0.23 Å along the normal and 0.17 Å sideways from a site of Pt, with 5 Se at 2.38, 2.41 (×2) and 2.45 (×2) Å. From it, that site's other neighbours are 1 Se at 3.09 Å. One H lies 1.20 Å beyond the sheet's outer plane of atoms, leaning from its nearest atom, with 1 Se at 1.49 Å. The Co and the H are 4.56 Å apart."}, {"method": "r²SCAN+rVV10, roughly, in the small cell", "above_the_lowest_eV": 0.27, "net_spin_μB": 2, "structure": "One Co lies 0.23 Å along the normal and 0.17 Å sideways from a site of Pt, with 5 Se at 2.39 (×2), 2.45 (×2) and 2.46 Å. From it, that site's other neighbours are 1 Se at 3.30 Å. One H lies 1.45 Å along the normal and 1.03 Å sideways from a site of Pt, with 1 Se at 1.50 Å. The Co and the H are 2.10 Å apart."}], "run_times": ["r²SCAN+rVV10 single point in our DFT code (36 atoms): 16 s on 4 vCPUs (AMD EPYC).", "r²SCAN+rVV10 rough relaxations of the search, up to eight in turn, in our DFT code, 22 runs (37 atoms): 99 to 2,160 s each on 4 vCPUs (AMD EPYC 9755).", "relaxations with a learned potential, and not DFT (37 atoms): 6 s on one shared H100.", "r²SCAN+rVV10 single point in our DFT code, 5 runs (75 to 76 atoms): 33 to 177 s each on 16 vCPUs (AMD EPYC, AMD EPYC 9755).", "r²SCAN+rVV10 relaxation in our DFT code, 21 runs (76 atoms): 101 to 781 s each on 16 vCPUs (AMD EPYC 9755, Intel Xeon 6975P-C).", "HSE06 single point in our DFT code (75 atoms): 195 s on 16 vCPUs (AMD EPYC).", "HSE06 relaxation in our DFT code, 18 runs (76 atoms): 17 to 62 s each on one H100.", "HSE06 search for a lower electronic state in our DFT code, 5 runs (76 atoms): 69 to 86 s each on one H100.", "r²SCAN+rVV10 search for a lower electronic state in our DFT code, 5 runs (76 atoms): 426 to 704 s each on 16 vCPUs (AMD EPYC 9755).", "screened hybrid single point in our DFT code (75 atoms): 23 s on one H200.", "screened hybrid single point with a search for a lower electronic state in our DFT code, 3 runs (76 atoms): 123 to 138 s each on one H100.", "rev-vdW-DF2 single point in our DFT code (75 atoms): 33 s on 16 vCPUs (AMD EPYC).", "rev-vdW-DF2 relaxation with a search for a lower electronic state in our DFT code, 3 runs (76 atoms): 112 to 322 s each on 16 vCPUs (AMD EPYC 9755).", "r²SCAN+rVV10 spin–orbit single point in our DFT code (75 atoms): 12 s on one H100.", "r²SCAN+rVV10 spin–orbit single point with a search for a lower electronic state in our DFT code, 3 runs (76 atoms): 20 to 45 s each on one H100."]}